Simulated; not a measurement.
{"material": "amorphous SiO₂/largely crystalline HfO₂ with an oxide layer of 75% Ti and 25% C", "family": "dipole layers between amorphous silica and largely crystalline hafnia", "design": {"dopant": "Ti", "codopant": "C", "share": 25}, "added_cations_1e14_per_cm2": {"C": 1.81, "Ti": 5.44}, "method": "Learned potentials made this structure. NEP89 quenched the two films, and PET-MAD relaxed them, and then, with every mass set to 25 u, melted the middle of the stack at 5000 K, held it at 3200 K for 4.5 ps, cooled it to 1400 K in 9 ps and then to 100 K, and relaxed it. r²SCAN at 500 eV (PAW, Γ point, dipole correction) then relaxed it for up to 12 steps, towards 0.12 eV/Å. Atoms tagged 0 stayed where the potentials put them, and those tagged 2 moved as one body. The undoped stacks' and crystalline oxides' values were calculated beforehand in the DFT code, with the same PAW files. A threshold shift is the vacuum step of a blank, which is the same stack with a layer of HfO₂, less this stack's. In trials with C alone, no chain of bonds joined the silica to the hafnia in 12 of 16 cells. The shift of such a cell is that of two separate faces with the oxide between them, and not of a bonded gate stack. About half of the carbon was free CO₂.", "check_against_measurements": "This method missed its check: for six elements, differences between mean shifts were 0.32 V off, where 0.25 was allowed and predicting no change gives 0.44. That supports a large change's direction, and not its size. The other quantities are unchecked. No measured shift was compared for C. Measured with Ti alone, in other stacks: about +0.25 V for 1 nm of its oxide (Maeng et al., Applied Physics Letters 96, 082905, 2010).", "limits": "There is no silicon channel, gate metal or fixed charge, and the layer was put at the interface by hand. The potentials have no explicit long-range electrostatics. PET-MAD's energies favour large dipoles more than r²SCAN's do, so it probably exaggerates differences between layers. The slab's free faces can set its gap. The melt's height is fixed by an assumed volume for each oxide, which the added thickness mostly repeats.", "note": "This is one small glass. Its step scatters from glass to glass by 0.6 to 1.2 V, depending on the layer, so only the mean of many is a prediction. A state's shares are as the DFT code divides it among the atoms, and another division would give other shares.", "zero_of_the_shifts": "The blank only adds HfO₂ to HfO₂, which should shift nothing, yet its vacuum step lies 0.26 ± 0.05 V from that of the stack with no layer, for an unknown cause. So the zero of these shifts is unsure by about that much, and those from the blank were mostly more negative than the measured ones. This layer's mean shift is negative from the blank and positive from the stack with no layer, so the calculation doesn't show which way it moves a threshold.", "threshold_shift_of_all_cells_V": {"mean": -0.143, "standard_error": 0.059, "cells": 124, "mean_from_the_stack_with_no_layer": 0.131}, "r2SCAN": {"vacuum_step_hafnia_less_silica_eV": -1.281, "slab_gap_eV": 2.997, "highest_filled_state_shares": {"O": 0.95, "Si": 0.0, "Hf": 0.01, "C": 0.03, "Ti": 0.01}, "lowest_empty_state_shares": {"O": 0.21, "Si": 0.0, "Hf": 0.04, "C": 0.0, "Ti": 0.75}, "threshold_shift_V": -0.312, "largest_force_left_eV_per_angstrom": 0.106, "dopants": {"C": {"effective_coordination_number": 2.33, "oxygen_bond_angstrom": 1.214, "share_of_its_oxygens_on_Si": 0.0, "share_of_its_oxygens_on_Hf": 0.2}, "Ti": {"effective_coordination_number": 4.38, "oxygen_bond_angstrom": 1.885, "share_of_its_oxygens_on_Si": 0.32, "share_of_its_oxygens_on_Hf": 0.68}}, "Si_O_Si_bridges": 43, "oxygens_on_one_Si": 10, "O_O_bonds": 0}, "structure_from_the_learned_potentials": {"cell_angstrom": [10.5, 10.5, 29.0], "elements": "O O O Si O O Si O O Si Si Si O O Si Si O Si O Si O Si Si Si O O Si O Si O O O Si Si O O Si O O Si O O Si O O O O O O O O O O Si O Si Si O O Si O O O O O O O O Si O O O O O O O Hf Hf Hf Hf Hf Hf O Hf O Hf O O O O Hf O Hf O O O Hf O O Hf O O O O O O Hf Hf O O O O Hf Hf O O O O O O O O O O Hf O O O O O Hf Hf Hf Hf O Hf O Hf O O O O O Hf O C O O Ti O Ti O Ti O O O Ti O O O O O O Ti O O Ti C", "tags": "100100001000001110111101111100100010100001000010111100110001100001110101211222212111111212221122221122111111212121212111212221212211222212121221111111111111111111111111", "positions_angstrom": [[10.298, 0.149, 11.838], [1.394, 6.51, 7.319], [8.62, 4.161, 5.062], [0.339, 6.842, 10.926], [8.257, 10.079, 8.601], [5.277, 7.773, 5.533], [3.845, 8.242, 6.101], [9.301, 0.424, 6.5], [3.468, 7.687, 11.677], [4.896, 7.31, 8.812], [1.675, 0.043, 8.687], [8.517, 4.153, 8.19], [9.757, 8.275, 7.233], [2.667, 0.768, 7.65], [7.033, 9.582, 9.777], [7.157, 2.601, 10.966], [6.157, 0.409, 10.131], [6.628, 7.547, 6.387], [4.153, 6.208, 9.678], [1.181, 9.851, 11.639], [4.146, 1.869, 9.877], [7.587, 6.917, 15.743], [4.367, 3.67, 6.104], [6.284, 6.44, 13.266], [7.994, 9.354, 11.092], [9.552, 6.06, 11.565], [8.145, 5.388, 11.108], [0.696, 8.297, 11.516], [2.022, 5.938, 5.936], [6.277, 7.185, 7.954], [8.284, 10.462, 13.522], [3.202, 4.806, 5.97], [3.911, 0.792, 6.64], [8.727, 9.536, 7.151], [6.516, 2.838, 9.466], [3.847, 7.892, 7.705], [8.7, 0.066, 11.956], [3.892, 2.138, 5.682], [4.679, 3.568, 7.694], [0.535, 7.675, 8.039], [0.061, 2.708, 6.23], [0.996, 3.018, 10.761], [7.195, 4.681, 5.732], [7.486, 8.92, 6.319], [1.434, 8.998, 8.283], [0.747, 5.16, 5.22], [1.467, 7.024, 16.013], [3.81, 9.864, 5.859], [10.423, 7.067, 9.385], [8.218, 1.456, 11.269], [7.661, 6.638, 14.155], [5.746, 2.286, 11.854], [7.202, 4.192, 7.27], [10.064, 4.243, 5.881], [6.873, 6.242, 11.732], [3.287, 6.182, 11.083], [5.148, 2.332, 8.622], [7.341, 6.294, 5.671], [0.371, 0.977, 8.486], [4.928, 0.98, 11.023], [1.953, 10.435, 10.293], [2.702, 7.331, 5.347], [9.688, 4.899, 7.332], [8.979, 2.593, 8.306], [5.714, 4.137, 5.254], [1.698, 5.934, 10.902], [4.482, 10.432, 12.113], [8.252, 5.063, 9.512], [9.943, 1.676, 7.354], [5.367, 7.77, 13.521], [5.21, 1.019, 7.635], [4.151, 10.104, 14.713], [10.034, 0.871, 23.938], [5.655, 2.882, 17.543], [7.859, 1.645, 18.781], [1.284, 3.264, 21.922], [3.037, 4.681, 22.404], [1.284, 2.018, 23.51], [8.29, 7.263, 23.513], [2.991, 6.153, 17.348], [6.536, 4.682, 22.403], [8.433, 3.319, 19.843], [8.587, 9.581, 18.096], [10.479, 7.906, 17.2], [10.26, 4.003, 15.639], [5.122, 9.144, 16.155], [4.311, 7.418, 16.575], [8.296, 8.512, 21.931], [6.591, 0.438, 16.202], [1.286, 5.792, 22.123], [10.037, 9.927, 22.416], [1.288, 8.513, 21.93], [1.135, 3.528, 19.644], [1.831, 7.341, 18.563], [10.04, 8.559, 23.893], [3.036, 8.561, 23.886], [8.285, 2.016, 23.508], [3.034, 3.314, 23.879], [9.766, 7.623, 19.257], [4.811, 3.637, 19.521], [10.035, 3.312, 23.884], [4.785, 0.543, 22.12], [9.98, 9.95, 20.284], [3.167, 4.578, 15.897], [9.025, 6.546, 16.452], [9.946, 8.999, 15.692], [5.28, 4.25, 16.056], [1.48, 3.391, 16.349], [4.787, 5.796, 22.115], [1.528, 4.67, 17.976], [6.533, 3.312, 23.874], [10.047, 4.582, 20.268], [3.034, 9.929, 22.413], [8.398, 10.146, 15.45], [3.04, 6.118, 23.932], [6.603, 4.232, 20.218], [8.288, 0.539, 22.124], [2.697, 7.787, 14.316], [0.875, 6.551, 13.882], [2.991, 4.235, 20.242], [3.035, 0.873, 23.935], [1.051, 2.176, 17.934], [1.283, 0.541, 22.125], [4.783, 3.269, 21.92], [6.535, 9.93, 22.412], [2.18, 1.8, 15.28], [6.537, 6.119, 23.931], [0.754, 9.705, 18.08], [8.291, 3.264, 21.922], [8.288, 5.792, 22.12], [9.956, 0.811, 18.349], [4.797, 10.34, 19.698], [4.784, 2.019, 23.504], [4.788, 7.265, 23.51], [10.036, 6.117, 23.936], [10.037, 4.679, 22.408], [3.926, 4.949, 11.897], [1.287, 7.264, 23.515], [3.227, 2.423, 12.676], [6.538, 8.561, 23.884], [2.943, 9.729, 20.265], [4.786, 8.518, 21.928], [6.533, 0.872, 23.933], [1.243, 8.734, 19.801], [6.736, 5.699, 16.387], [1.644, 7.112, 14.616], [5.74, 8.518, 9.73], [2.161, 10.026, 12.92], [8.666, 4.516, 16.299], [7.79, 3.9, 11.678], [7.192, 1.938, 17.028], [7.352, 3.31, 15.695], [3.761, 8.812, 13.056], [4.647, 9.87, 17.86], [4.521, 5.031, 18.021], [4.708, 2.68, 14.627], [3.382, 1.276, 14.138], [7.102, 8.447, 15.963], [10.113, 2.08, 19.929], [5.574, 5.057, 13.916], [8.684, 4.007, 17.951], [1.893, 3.73, 8.747], [9.089, 1.237, 16.511], [4.592, 3.561, 12.902], [4.472, 1.719, 19.577], [6.661, 9.688, 20.234], [8.507, 8.916, 19.75], [1.451, 3.376, 9.761]]}, "structure_after_r2SCAN": {"cell_angstrom": [10.5, 10.5, 29.0], "elements": "O O O Si O O Si O O Si Si Si O O Si Si O Si O Si O Si Si Si O O Si O Si O O O Si Si O O Si O O Si O O Si O O O O O O O O O O Si O Si Si O O Si O O O O O O O O Si O O O O O O O Hf Hf Hf Hf Hf Hf O Hf O Hf O O O O Hf O Hf O O O Hf O O Hf O O O O O O Hf Hf O O O O Hf Hf O O O O O O O O O O Hf O O O O O Hf Hf Hf Hf O Hf O Hf O O O O O Hf O C O O Ti O Ti O Ti O O O Ti O O O O O O Ti O O Ti C", "tags": "100100001000001110111101111100100010100001000010111100110001100001110101211222212111111212221122221122111111212121212111212221212211222212121221111111111111111111111111", "positions_angstrom": [[10.338, 0.108, 11.794], [1.394, 6.51, 7.319], [8.62, 4.161, 5.062], [0.379, 6.829, 10.92], [8.257, 10.079, 8.601], [5.277, 7.773, 5.533], [3.845, 8.242, 6.101], [9.301, 0.424, 6.5], [3.555, 7.615, 11.575], [4.896, 7.31, 8.812], [1.675, 0.043, 8.687], [8.517, 4.153, 8.19], [9.757, 8.275, 7.233], [2.667, 0.768, 7.65], [7.046, 9.558, 9.754], [7.205, 2.569, 10.937], [6.183, 0.391, 10.08], [6.628, 7.547, 6.387], [4.188, 6.135, 9.611], [1.229, 9.828, 11.621], [4.159, 1.857, 9.865], [7.774, 6.709, 15.592], [4.367, 3.67, 6.104], [6.349, 6.34, 13.176], [8.02, 9.306, 11.045], [9.588, 6.045, 11.555], [8.192, 5.359, 11.082], [0.786, 8.262, 11.544], [2.022, 5.938, 5.936], [6.277, 7.185, 7.954], [8.33, 10.348, 13.447], [3.202, 4.806, 5.97], [3.911, 0.792, 6.64], [8.727, 9.536, 7.151], [6.532, 2.831, 9.45], [3.847, 7.892, 7.705], [8.738, 0.016, 11.897], [3.892, 2.138, 5.682], [4.679, 3.568, 7.694], [0.535, 7.675, 8.039], [0.061, 2.708, 6.23], [0.59, 3.098, 10.964], [7.195, 4.681, 5.732], [7.486, 8.92, 6.319], [1.434, 8.998, 8.283], [0.747, 5.16, 5.22], [1.626, 6.781, 15.772], [3.81, 9.864, 5.859], [10.421, 7.105, 9.398], [8.256, 1.415, 11.235], [7.771, 6.49, 13.994], [5.802, 2.228, 11.814], [7.202, 4.192, 7.27], [10.064, 4.243, 5.881], [6.883, 6.198, 11.627], [3.309, 6.106, 11.003], [5.148, 2.332, 8.622], [7.341, 6.294, 5.671], [0.371, 0.977, 8.486], [4.965, 0.962, 10.977], [1.988, 10.428, 10.283], [2.702, 7.331, 5.347], [9.688, 4.899, 7.332], [8.979, 2.593, 8.306], [5.714, 4.137, 5.254], [1.722, 5.91, 10.799], [4.538, 10.378, 12.044], [8.281, 5.073, 9.491], [9.943, 1.676, 7.354], [5.469, 7.695, 13.482], [5.21, 1.019, 7.635], [4.268, 9.962, 14.573], [10.288, 0.662, 23.656], [5.886, 2.7, 17.329], [8.104, 1.424, 18.557], [1.538, 3.056, 21.64], [3.291, 4.473, 22.121], [1.538, 1.81, 23.227], [8.544, 7.055, 23.231], [3.177, 5.933, 17.104], [6.79, 4.474, 22.12], [8.672, 3.119, 19.57], [8.858, 9.352, 17.788], [10.682, 7.724, 16.956], [10.423, 3.81, 15.328], [5.302, 8.888, 15.898], [4.489, 7.156, 16.254], [8.55, 8.304, 21.648], [6.79, 0.245, 16.052], [1.54, 5.583, 21.84], [10.291, 9.719, 22.134], [1.542, 8.305, 21.647], [1.37, 3.328, 19.374], [2.06, 7.149, 18.304], [10.294, 8.351, 23.61], [3.29, 8.353, 23.604], [8.54, 1.808, 23.226], [3.288, 3.106, 23.596], [10.003, 7.426, 19.011], [5.059, 3.406, 19.266], [10.289, 3.104, 23.601], [5.039, 0.335, 21.837], [10.217, 9.758, 20.0], [3.312, 4.379, 15.647], [9.231, 6.339, 16.235], [10.161, 8.772, 15.414], [5.454, 4.052, 15.843], [1.626, 3.227, 16.085], [5.042, 5.587, 21.832], [1.68, 4.495, 17.716], [6.787, 3.104, 23.591], [10.281, 4.382, 19.983], [3.288, 9.721, 22.13], [8.598, 9.926, 15.333], [3.295, 5.91, 23.649], [6.848, 4.036, 19.94], [8.542, 0.331, 21.841], [2.747, 7.764, 14.142], [1.152, 6.267, 13.63], [3.235, 4.022, 19.96], [3.289, 0.665, 23.652], [1.289, 1.986, 17.678], [1.537, 0.333, 21.842], [5.037, 3.061, 21.637], [6.789, 9.722, 22.129], [2.197, 1.592, 15.03], [6.791, 5.911, 23.648], [1.004, 9.515, 17.809], [8.545, 3.056, 21.639], [8.542, 5.584, 21.837], [10.212, 0.623, 18.101], [5.046, 10.101, 19.439], [5.038, 1.811, 23.221], [5.043, 7.057, 23.227], [10.29, 5.909, 23.653], [10.291, 4.471, 22.125], [3.915, 4.894, 11.855], [1.541, 7.056, 23.232], [3.263, 2.284, 12.481], [6.792, 8.353, 23.601], [3.183, 9.528, 19.996], [5.041, 8.309, 21.645], [6.787, 0.664, 23.65], [1.494, 8.543, 19.528], [6.946, 5.471, 16.215], [1.807, 6.922, 14.401], [5.734, 8.506, 9.731], [2.242, 10.043, 12.878], [8.84, 4.299, 16.006], [7.859, 3.863, 11.64], [7.421, 1.758, 16.807], [7.513, 3.106, 15.42], [3.878, 8.729, 12.945], [4.855, 9.517, 17.644], [4.712, 4.817, 17.768], [4.768, 2.521, 14.447], [3.379, 1.038, 13.898], [7.291, 8.229, 15.84], [10.356, 1.885, 19.677], [5.659, 4.957, 13.796], [8.895, 3.742, 17.648], [1.766, 3.569, 9.016], [9.32, 1.048, 16.282], [4.566, 3.449, 12.82], [4.737, 1.48, 19.294], [6.926, 9.47, 19.949], [8.746, 8.713, 19.472], [1.186, 3.332, 9.997]]}, "run_times": ["melt and quench of 2 cells with the learned potential PET-MAD, 64 runs (168 atoms): 2,254 to 6,858 s each on 4 vCPUs (AMD EPYC, Intel Xeon).", "r²SCAN relaxation, 124 runs (168 atoms): 97 to 1,110 s each on 16 vCPUs (AMD EPYC, Intel Xeon).", "HSE06 single point, 4 runs (168 atoms): 434 to 783 s each on 16 vCPUs (AMD EPYC, Intel Xeon)."]}